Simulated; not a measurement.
{"formula": "Rb2CaSn2Se4", "space_group": "C2/m", "property": "band gap", "method": {"name": "HSE06, without phonons or spin–orbit coupling, but for the values that name the coupling", "program": "dft", "known_error": "In our tests on 150 semiconductors to which it gave 1 to 4 eV, HSE06 missed the measured gap by 0.3 eV on average, and was up to about 1 eV too narrow in ionic ones."}, "notes": ["HSE06's band edges were sought on its k-mesh, at points where the ground state's bands lie at or near their edges, and where its own levels pointed to a narrower gap. So a place that symmetry doesn't fix is usually taken from those bands, and is only rough.", "The change that spin–orbit coupling makes to the gap is from HSE06 made self-consistent with it.", "Coordinates of k are in the reciprocal axes of the conventional cell."], "values": {"band_gap_eV": 1.19, "gap_type": "indirect", "valence_top_at": "near k = (0.03, 0.08, 0.03)", "conduction_bottom_at": "near k = (0.19, 0, −0.04)", "least_direct_gap_eV": 1.26, "least_direct_gap_at": "Γ", "band_gap_with_spin_orbit_eV": 1.17, "least_direct_gap_with_spin_orbit_eV": 1.24}, "structure": {"cell": {"a": 17.512, "b": 4.166, "c": 8.73, "beta": 118.1}, "sites": [["Rb", "4i", 0.1149, 0, 0.545], ["Ca", "2a", 0, 0, 0], ["Sn", "4i", 0.3036, 0, 0.9471], ["Se", "4i", 0.1858, 0, 0.2506], ["Se", "4i", 0.462, 0, 0.2039]], "relaxed_in": "r²SCAN+rVV10", "starting_structure": "a calculated one from the Alexandria database"}, "ground_state": {"method": "r²SCAN+rVV10", "program": "dft", "energy_above_hull_meV_per_atom": 17, "band_gap_eV": 0.97, "band_gap_with_spin_orbit_eV": 0.95, "magnetic_order": "none"}, "notes_on_the_results": {"notes": ["At their nearest, the two edges' k-points lie 0.14 Å⁻¹ apart."]}, "run_times": {"this_property": ["HSE06 single point with band energies, 2 runs (9 atoms): 12 s (16 k-points, bands at 2 k-points) and 79 s (60 k-points, bands at 4 k-points) on 16 vCPUs (Intel Xeon).", "HSE06+SOC single point with band energies (9 atoms, 16 k-points, bands at 2 k-points): 84 s on 16 vCPUs (Intel Xeon).", "Together these used 47 vCPU-minutes."]}}